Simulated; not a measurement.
{"material": "amorphous SiO₂/largely crystalline HfO₂ with an oxide layer of Pm, at 10.9×10¹⁴ cations/cm²", "family": "thinner and thicker dipole layers between amorphous silica and largely crystalline hafnia", "design": {"dopant": "Pm", "codopant": null, "share": 50, "cations": 12}, "added_cations_1e14_per_cm2": {"Pm": 10.88}, "method": "Learned potentials made this structure. NEP89 quenched the two films, and PET-MAD relaxed them, and then, with every mass set to 25 u, melted the middle of the stack at 5000 K, held it at 3200 K for 4.5 ps, cooled it to 1400 K in 9 ps and then to 100 K, and relaxed it. r²SCAN in our DFT code at 500 eV (PAW, Γ point, dipole correction) then relaxed it for up to 12 steps, towards 0.12 eV/Å. Atoms tagged 0 stayed where the potentials put them, and those tagged 2 moved as one body. The undoped stacks' and crystalline oxides' values were calculated beforehand in our DFT code, with the same PAW files. A threshold shift is the vacuum step of a blank, which is the same stack with a layer of HfO₂, less this stack's. The learned potential is poor for open 4f shells, so it melted La in place of Pm, and only the DFT relaxation tells the two apart. There Pm is trivalent, with its 4f electrons held in the core, so their levels are left out of the gap. The blank's layer has as many cations as this one. What HSE06 adds to the blank is taken from a blank with eight. No cell was tested for whether bonds still join the silica to the hafnia.", "check_against_measurements": "At this dose the method failed its check. With La, Al and Y, mean shifts from the blank were 0.37 V off, where predicting no shift gives 0.29, though the three came out in the measured order. From the stack with no layer, which wasn't the check's zero, they were 0.20 V off. The measured values were interpolated or scaled from other doses, and the other elements and quantities are unchecked at this one. No measured shift was compared for Pm.", "limits": "There is no silicon channel, gate metal or fixed charge, and the layer was put at the interface by hand. The potentials have no explicit long-range electrostatics. PET-MAD's energies favour large dipoles more than r²SCAN's do, so it probably exaggerates differences between layers. The slab's free faces can set its gap. The melt's height is fixed by an assumed volume for each oxide, which the added thickness mostly repeats.", "note": "This is one small glass. Its step scatters from glass to glass by 0.6 to 1.2 V, depending on the layer, so only the mean of many is a prediction. A state's shares are as our DFT code divides it among the atoms, and another division would give other shares.", "caution": "Some of these results are doubtful; see the notes after them.", "zero_of_the_shifts": "The blank only adds HfO₂ to HfO₂, which should shift nothing, yet its vacuum step lies 0.41 ± 0.05 V from that of the stack with no layer, for an unknown cause. So the zero of these shifts is unsure by about that much, and those from the blank were mostly more negative than the measured ones.", "threshold_shift_of_all_cells_V": {"mean": -0.833, "standard_error": 0.078, "cells": 128, "mean_from_the_stack_with_no_layer": -0.423}, "r2SCAN": {"vacuum_step_hafnia_less_silica_eV": -0.267, "slab_gap_eV": 3.768, "highest_filled_state_shares": {"O": 0.94, "Si": 0.0, "Hf": 0.01, "Pm": 0.05}, "lowest_empty_state_shares": {"O": 0.67, "Si": 0.24, "Hf": 0.03, "Pm": 0.06}, "threshold_shift_V": -1.611, "largest_force_left_eV_per_angstrom": 0.115, "dopants": {"Pm": {"effective_coordination_number": 5.71, "oxygen_bond_angstrom": 2.389, "share_of_its_oxygens_on_Si": 0.38, "share_of_its_oxygens_on_Hf": 0.52}}, "Si_O_Si_bridges": 43, "oxygens_on_one_Si": 11, "O_O_bonds": 0}, "structure_from_the_learned_potentials": {"cell_angstrom": [10.5, 10.5, 31.0], "elements": "O O O O O O Si O O O O Si O Si O O O O O O Si Si O O O Si O O Si Si O O Si O O O Si Si O O O Si O Si O Si O O O O O Si Si Si O O Si Si O Si O Si O Si O O O Si O O O Si O O O Hf O O O Hf Hf Hf O O O Hf Hf O O O O O O O O O O O Hf O O Hf O Hf O Hf O O Hf Hf O O Hf O O Hf Hf Hf O O O O O Hf Hf Hf O O O O O O Hf O O O Hf Hf O O Hf Hf O O O O Pm Pm Pm Pm O Pm O O Pm O O O O O O O Pm O Pm Pm O O Pm O Pm O Pm O", "tags": "100011010110110101000100011010111101001101001011100110001101101100100010121122221211212212122221111112212112212121122112222121111212211211122212111111111111111111111111111111", "positions_angstrom": [[0.505, 5.33, 13.123], [0.661, 9.747, 8.255], [6.392, 0.08, 5.99], [7.056, 6.276, 7.88], [9.664, 1.29, 12.079], [6.709, 4.008, 9.576], [3.548, 4.322, 8.501], [1.508, 1.04, 13.232], [1.014, 5.761, 5.632], [1.984, 8.895, 10.373], [7.791, 4.654, 14.25], [2.032, 4.522, 5.931], [5.197, 3.765, 14.548], [6.429, 10.076, 9.935], [0.21, 8.219, 6.137], [8.802, 2.011, 9.529], [8.786, 9.761, 6.979], [3.732, 5.264, 9.785], [6.623, 9.384, 8.404], [3.448, 2.837, 9.149], [7.683, 5.137, 8.81], [5.358, 7.903, 12.112], [4.848, 4.446, 7.532], [6.923, 8.059, 6.054], [3.56, 4.6, 5.279], [10.262, 6.193, 9.613], [5.078, 3.546, 11.408], [0.083, 6.417, 8.043], [1.607, 10.189, 9.52], [8.781, 2.547, 8.004], [5.165, 6.309, 11.629], [2.036, 6.635, 11.66], [3.221, 6.648, 17.318], [5.589, 9.004, 10.848], [0.452, 0.403, 5.876], [1.058, 3.196, 11.78], [10.4, 6.648, 6.433], [6.131, 1.59, 6.557], [0.673, 5.059, 10.291], [0.819, 8.592, 12.796], [1.228, 3.154, 5.482], [1.392, 4.868, 11.814], [7.602, 1.926, 7.116], [0.953, 1.858, 6.443], [10.306, 7.52, 10.545], [5.069, 4.354, 5.925], [8.671, 5.779, 9.915], [5.866, 1.205, 10.04], [7.413, 2.367, 11.624], [2.431, 1.623, 7.052], [10.278, 2.245, 7.497], [0.816, 1.624, 11.922], [8.519, 1.305, 10.954], [3.51, 1.493, 8.244], [5.62, 2.829, 5.605], [5.017, 1.381, 7.71], [7.551, 8.452, 14.202], [6.208, 2.768, 10.556], [8.871, 6.285, 5.947], [4.267, 4.991, 11.305], [1.014, 0.856, 10.466], [7.275, 6.494, 6.288], [2.843, 3.587, 19.601], [1.16, 7.961, 11.376], [2.263, 4.556, 7.543], [8.531, 4.134, 7.872], [7.896, 10.333, 10.646], [10.399, 9.663, 6.809], [6.222, 5.468, 5.533], [3.064, 0.186, 9.054], [3.026, 4.618, 12.305], [7.186, 9.444, 6.869], [1.581, 6.626, 17.326], [4.057, 10.224, 25.709], [9.121, 9.541, 20.372], [9.454, 7.87, 21.556], [9.294, 2.577, 23.707], [7.554, 7.784, 25.663], [7.56, 10.226, 25.712], [5.805, 3.825, 25.291], [5.599, 2.629, 21.563], [7.556, 1.166, 24.186], [2.296, 1.164, 20.086], [7.537, 1.72, 21.953], [4.055, 2.531, 25.658], [2.148, 2.152, 18.204], [4.06, 6.411, 24.186], [9.307, 0.047, 23.898], [0.484, 6.618, 22.017], [4.054, 4.974, 25.717], [2.997, 0.264, 17.507], [2.3, 2.571, 23.706], [0.56, 4.97, 25.721], [9.302, 7.825, 23.706], [5.809, 0.048, 23.894], [5.639, 6.761, 20.013], [7.799, 0.515, 18.259], [2.439, 6.409, 20.128], [2.411, 2.648, 21.519], [7.568, 6.838, 21.941], [0.583, 1.388, 22.064], [5.809, 9.076, 25.284], [5.802, 2.574, 23.703], [4.121, 5.26, 20.21], [7.555, 4.975, 25.721], [9.552, 2.89, 21.591], [0.592, 0.566, 18.205], [0.55, 2.528, 25.662], [9.304, 3.825, 25.296], [5.637, 7.886, 21.65], [5.808, 5.295, 23.902], [4.075, 1.391, 22.087], [7.557, 6.414, 24.191], [4.066, 6.533, 22.082], [5.739, 9.734, 17.518], [2.31, 9.073, 25.284], [0.56, 6.408, 24.189], [7.624, 0.466, 20.219], [3.895, 8.972, 21.47], [2.316, 7.82, 23.699], [7.549, 2.532, 25.664], [4.064, 7.781, 25.657], [9.308, 5.298, 23.909], [2.206, 7.845, 21.525], [4.056, 1.162, 24.184], [1.46, 9.206, 17.478], [9.198, 6.911, 19.788], [7.417, 6.074, 17.926], [9.464, 1.592, 20.087], [0.565, 7.779, 25.656], [5.752, 1.431, 19.904], [2.308, 5.293, 23.899], [9.308, 9.077, 25.289], [6.026, 4.199, 20.261], [4.001, 3.913, 21.806], [0.558, 10.22, 25.715], [7.458, 5.697, 19.857], [0.494, 0.082, 20.367], [8.798, 4.243, 20.319], [2.305, 0.045, 23.895], [0.556, 1.16, 24.188], [2.306, 3.824, 25.292], [0.762, 3.862, 21.351], [5.809, 7.823, 23.699], [5.101, 1.035, 15.127], [7.72, 10.042, 14.184], [4.507, 9.259, 15.659], [2.13, 7.056, 14.149], [9.248, 2.142, 17.456], [7.918, 8.564, 17.661], [0.622, 9.146, 21.857], [5.527, 1.678, 17.429], [1.662, 8.994, 19.586], [0.629, 3.402, 17.909], [3.441, 2.563, 14.513], [3.483, 8.214, 17.744], [6.475, 9.361, 20.596], [9.016, 7.75, 14.171], [10.011, 9.053, 16.816], [3.423, 2.767, 16.792], [4.113, 5.548, 18.106], [1.958, 9.043, 15.464], [10.291, 10.079, 14.481], [6.705, 7.889, 15.491], [8.736, 5.882, 12.826], [6.124, 5.303, 15.966], [9.328, 1.569, 15.266], [4.243, 8.262, 13.197], [4.176, 9.9, 19.41], [6.855, 7.8, 12.819], [7.274, 2.227, 14.349], [3.832, 6.591, 15.765], [0.58, 5.31, 19.336], [7.113, 3.015, 16.615]]}, "structure_after_r2SCAN": {"cell_angstrom": [10.5, 10.5, 31.0], "elements": "O O O O O O Si O O O O Si O Si O O O O O O Si Si O O O Si O O Si Si O O Si O O O Si Si O O O Si O Si O Si O O O O O Si Si Si O O Si Si O Si O Si O Si O O O Si O O O Si O O O Hf O O O Hf Hf Hf O O O Hf Hf O O O O O O O O O O O Hf O O Hf O Hf O Hf O O Hf Hf O O Hf O O Hf Hf Hf O O O O O Hf Hf Hf O O O O O O Hf O O O Hf Hf O O Hf Hf O O O O Pm Pm Pm Pm O Pm O O Pm O O O O O O O Pm O Pm Pm O O Pm O Pm O Pm O", "tags": "100011010110110101000100011010111101001101001011100110001101101100100010121122221211212212122221111112212112212121122112222121111212211211122212111111111111111111111111111111", "positions_angstrom": [[0.432, 5.39, 13.085], [0.661, 9.747, 8.255], [6.392, 0.08, 5.99], [7.056, 6.276, 7.88], [9.671, 1.253, 12.013], [6.709, 4.022, 9.571], [3.548, 4.322, 8.501], [1.534, 1.121, 13.159], [1.014, 5.761, 5.632], [2.0, 8.874, 10.321], [7.73, 4.814, 13.998], [2.032, 4.522, 5.931], [5.232, 3.831, 14.212], [6.386, 10.089, 9.91], [0.21, 8.219, 6.137], [8.79, 1.997, 9.516], [8.786, 9.761, 6.979], [3.7, 5.276, 9.77], [6.623, 9.384, 8.404], [3.448, 2.837, 9.149], [7.683, 5.137, 8.81], [5.283, 7.947, 12.007], [4.848, 4.446, 7.532], [6.923, 8.059, 6.054], [3.56, 4.6, 5.279], [10.259, 6.205, 9.606], [5.04, 3.55, 11.353], [0.083, 6.417, 8.043], [1.611, 10.189, 9.513], [8.781, 2.547, 8.004], [5.09, 6.336, 11.6], [2.014, 6.65, 11.688], [3.251, 6.751, 16.886], [5.482, 9.025, 10.733], [0.452, 0.403, 5.876], [0.966, 3.246, 11.727], [10.4, 6.648, 6.433], [6.131, 1.59, 6.557], [0.692, 5.094, 10.26], [0.768, 8.675, 12.707], [1.228, 3.154, 5.482], [1.349, 4.903, 11.812], [7.602, 1.926, 7.116], [0.953, 1.858, 6.443], [10.301, 7.542, 10.512], [5.069, 4.354, 5.925], [8.669, 5.788, 9.917], [5.84, 1.221, 10.014], [7.394, 2.36, 11.593], [2.431, 1.623, 7.052], [10.278, 2.245, 7.497], [0.8, 1.669, 11.859], [8.488, 1.279, 10.933], [3.51, 1.493, 8.244], [5.62, 2.829, 5.605], [5.017, 1.381, 7.71], [7.52, 8.636, 13.914], [6.186, 2.777, 10.531], [8.871, 6.285, 5.947], [4.224, 5.001, 11.3], [1.033, 0.888, 10.419], [7.275, 6.494, 6.288], [2.794, 3.693, 19.1], [1.162, 7.98, 11.346], [2.263, 4.556, 7.543], [8.531, 4.134, 7.872], [7.855, 10.32, 10.618], [10.399, 9.663, 6.809], [6.222, 5.468, 5.533], [3.064, 0.186, 9.054], [2.973, 4.573, 12.267], [7.186, 9.444, 6.869], [1.628, 6.628, 16.657], [3.976, 10.345, 25.157], [9.024, 9.652, 19.833], [9.387, 7.98, 21.011], [9.212, 2.698, 23.155], [7.472, 7.905, 25.111], [7.478, 10.348, 25.16], [5.723, 3.946, 24.739], [5.52, 2.743, 21.022], [7.475, 1.288, 23.634], [2.219, 1.268, 19.588], [7.455, 1.844, 21.397], [3.974, 2.652, 25.106], [2.076, 2.297, 17.717], [3.978, 6.532, 23.633], [9.225, 0.168, 23.346], [0.415, 6.728, 21.469], [3.973, 5.096, 25.165], [2.991, 0.387, 17.078], [2.218, 2.692, 23.154], [0.478, 5.092, 25.169], [9.22, 7.946, 23.154], [5.727, 0.169, 23.342], [5.571, 6.865, 19.494], [7.749, 0.647, 17.73], [2.35, 6.501, 19.563], [2.34, 2.765, 20.99], [7.506, 6.952, 21.382], [0.484, 1.521, 21.527], [5.728, 9.197, 24.732], [5.721, 2.696, 23.151], [4.059, 5.373, 19.713], [7.473, 5.097, 25.169], [9.465, 3.013, 21.039], [0.533, 0.729, 17.7], [0.468, 2.65, 25.11], [9.222, 3.947, 24.744], [5.552, 8.005, 21.097], [5.727, 5.416, 23.349], [3.999, 1.497, 21.539], [7.475, 6.536, 23.639], [3.98, 6.645, 21.533], [5.652, 9.884, 17.193], [2.229, 9.194, 24.732], [0.479, 6.53, 23.637], [7.528, 0.582, 19.668], [3.818, 9.073, 20.937], [2.234, 7.941, 23.147], [7.468, 2.654, 25.112], [3.982, 7.903, 25.105], [9.227, 5.42, 23.357], [2.13, 7.96, 20.958], [3.975, 1.283, 23.632], [1.407, 9.386, 17.069], [9.192, 7.001, 19.249], [7.334, 6.287, 17.434], [9.378, 1.703, 19.555], [0.484, 7.9, 25.104], [5.635, 1.544, 19.346], [2.227, 5.414, 23.347], [9.226, 9.199, 24.737], [5.988, 4.329, 19.793], [3.928, 4.024, 21.303], [0.476, 10.341, 25.162], [7.402, 5.829, 19.335], [0.403, 0.208, 19.869], [8.759, 4.352, 19.721], [2.223, 0.166, 23.343], [0.474, 1.282, 23.636], [2.224, 3.946, 24.739], [0.681, 3.975, 20.785], [5.728, 7.945, 23.147], [5.137, 1.071, 14.734], [7.769, 10.209, 13.799], [4.425, 9.352, 15.368], [1.984, 7.155, 14.129], [9.165, 2.321, 17.073], [7.807, 8.717, 17.22], [0.529, 9.267, 21.341], [5.488, 1.739, 16.951], [1.609, 9.121, 19.126], [0.537, 3.554, 17.494], [3.512, 2.543, 14.132], [3.427, 8.306, 17.388], [6.38, 9.484, 20.048], [8.972, 7.904, 13.97], [9.949, 9.163, 16.427], [3.377, 2.852, 16.321], [4.129, 5.612, 17.621], [1.943, 9.195, 15.128], [10.184, 10.199, 14.253], [6.64, 8.164, 15.208], [8.78, 6.086, 12.703], [6.093, 5.413, 15.577], [9.288, 1.714, 14.976], [4.192, 8.389, 13.069], [4.107, 10.081, 18.961], [6.831, 7.868, 12.597], [7.247, 2.437, 14.12], [3.936, 6.784, 15.36], [0.497, 5.384, 18.881], [7.064, 3.192, 16.324]]}, "notes_on_the_results": {"known_limit": "Where our DFT code holds a lanthanide's 4f shell in the core, it uses pslibrary's PAW files with an added f projector. That projector was set by agreement with VASP, so a repeat in VASP isn't wholly independent. "}, "run_times": ["melt and quench of 2 cells with the learned potential PET-MAD, 64 runs (174 atoms): 4,081 to 6,000 s each on 4 vCPUs (AMD EPYC).", "r²SCAN relaxation in our DFT code, 128 runs (174 atoms): 169 to 997 s each on 16 vCPUs (AMD EPYC, Intel Xeon).", "HSE06 single point in our DFT code, 4 runs (174 atoms): 548 to 1,548 s each on 16 vCPUs (AMD EPYC, Intel Xeon)."]}